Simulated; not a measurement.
{"material": "amorphous Ta₉₅Ba₅ oxide", "family": "optical oxide films and glasses", "design": {"base": "Ta", "second": "Ba", "second_percent": 5, "third": null, "third_percent": 0, "fourth": null, "fourth_percent": 0}, "nominal_atomic_percent": {"Ba": 1.46, "O": 70.8, "Ta": 27.74}, "method": "One cell of this glass, which learned potentials quenched from the melt and DFT then relaxed. One cell's values scatter about the glass's. Springs kept the hot anions from pairing. So fast a quench leaves more disorder than a real glass has, and the composition may really crystallise or unmix. VASP then calculated the cells in r²SCAN+rVV10 at one k-point, without spin. A cell counts as relaxed if no force is over 0.15 eV/Å. A learned potential proposes how the ions follow a strain or a field, and directions in which it slides are pinned. That can leave one cell's modulus a fifth too high. The moduli are Voigt's averages, an upper bound. Neighbours are counted within 1.32 times the cation's usual distance to its three nearest anions, and their means are over the cations. The mean bond length averages each kind of bond's median. The formation energy is from the elements' crystals and molecules, whose runs had their own cutoff and k-meshes, with no correction. The electrons' responses are plain r²SCAN's. The spectrum is of independent electrons on a finer mesh, with the empty bands raised by HSE06's shift. Tauc's line is fitted where α is 30,000 to 200,000 per cm, and no gap is given where it ends well below the cells' lowest transitions. The index is at 633 nm, from ε∞ in a finite field, with that spectrum's dispersion.", "check_against_measurements": {"summary": "Against measurements on dense films and bulk glasses of oxides and oxynitrides, this method's mean error, and its root-mean-square error in a change, were: density 1% low and 5% (45 cases); Young's modulus 18% low and 21% (29 cases); index 1% high and 3% (34 cases); dielectric constant κ 3% low and 37% (76 cases); Tauc gap 13% low and 23% (31 cases, and 1 with no value). Over amorphous materials of all sorts, they were 1% high and 2% for 50 bond lengths, and 1% high and 13% for 53 coordination numbers. No formation energy or thermal conductivity was compared.", "properties": {"density": {"bar": "met", "least_change_taken_as_resolved": "12%"}, "Young's modulus": {"bar": "missed, with an error in a change of 21% (23% among films), against a bar of 11% and 64% for predicting no change", "least_change_taken_as_resolved": "26%"}, "refractive index": {"bar": "missed, with an error in a change of 4.1% among films, against a bar of 3.5% and 19% for predicting no change", "least_change_taken_as_resolved": "7%"}, "dielectric constant κ": {"bar": "missed, with an error in a change of 37% (45% among films), against a bar of 15% and 90% for predicting no change", "least_change_taken_as_resolved": "57%"}, "Tauc gap": {"bar": "missed, with an error in a change of 23%, against a bar of 9% and 39% for predicting no change", "least_change_taken_as_resolved": "26%"}, "mean bond length": {"bar": "missed, with an error in a change of 2.7% among films, against a bar of 2% and 22% for predicting no change", "least_change_taken_as_resolved": "4%"}, "mean coordination number": {"bar": "missed, with an error in a change of 13% (15% among films), against a bar of 10% and 69% for predicting no change", "least_change_taken_as_resolved": "17%"}}}, "atoms_in_the_cell": {"Ba": 2, "O": 72, "Ta": 28}, "density_g_per_cm3": 7.169, "youngs_modulus_gpa": 82.644, "mean_coordination": 5.767, "mean_bond_length_angstrom": 2.028, "formation_energy_ev_per_atom": -3.061, "bulk_modulus_gpa": 61.445, "shear_modulus_gpa": 32.388, "failures": [], "structure_from_the_learned_potential": {"cubic_cell_side_angstrom": 11.557, "positions_angstrom": {"Ba": [[0.486, 8.466, 9.444], [7.608, 9.351, 9.86]], "O": [[8.042, 7.666, 0.413], [4.991, 11.15, 10.676], [2.256, 2.76, 1.264], [4.494, 7.132, 1.211], [1.421, 1.52, 6.984], [7.126, 11.554, 0.594], [9.432, 10.021, 0.753], [5.584, 3.721, 3.298], [2.847, 10.006, 9.233], [11.356, 5.997, 8.684], [0.007, 8.159, 5.151], [8.598, 3.782, 1.008], [0.067, 3.927, 2.563], [3.72, 0.768, 8.36], [5.345, 7.756, 5.248], [11.174, 3.318, 11.411], [2.409, 6.025, 7.595], [4.892, 7.192, 7.894], [0.146, 3.533, 8.167], [4.225, 5.219, 5.496], [3.96, 4.598, 1.097], [9.802, 1.847, 9.391], [6.923, 5.45, 2.16], [3.818, 2.551, 6.353], [1.54, 4.996, 10.671], [10.406, 8.867, 2.951], [10.205, 3.006, 5.304], [5.269, 8.39, 10.396], [5.356, 4.344, 8.518], [11.057, 7.678, 0.155], [2.781, 0.728, 3.55], [9.166, 4.603, 9.946], [0.785, 0.341, 9.091], [4.687, 2.276, 10.367], [11.525, 10.826, 4.951], [9.465, 1.314, 0.514], [8.317, 7.947, 4.755], [8.333, 4.05, 3.977], [7.789, 10.568, 3.122], [2.523, 8.053, 11.152], [0.566, 1.837, 4.364], [1.645, 5.795, 1.448], [6.639, 4.076, 5.939], [8.574, 2.791, 7.308], [3.42, 3.026, 3.857], [8.566, 0.864, 5.198], [1.581, 3.815, 5.41], [5.204, 10.401, 3.586], [2.683, 11.395, 5.89], [9.562, 7.833, 9.129], [7.424, 2.041, 10.421], [9.598, 6.595, 2.5], [7.995, 11.357, 8.423], [6.087, 1.851, 7.908], [7.581, 1.586, 2.776], [3.465, 10.094, 1.022], [6.5, 8.178, 2.585], [6.27, 5.814, 11.073], [10.464, 0.804, 6.854], [4.44, 1.014, 1.511], [10.069, 0.521, 3.024], [10.858, 5.689, 4.692], [5.962, 2.854, 1.069], [2.709, 8.127, 5.778], [3.822, 5.926, 10.129], [1.188, 9.805, 7.194], [9.117, 5.527, 6.826], [5.745, 1.607, 4.855], [7.397, 6.438, 8.749], [2.704, 3.446, 8.704], [2.341, 9.667, 3.63], [6.79, 10.325, 5.54]], "Ta": [[3.846, 6.811, 6.419], [7.01, 0.289, 4.407], [10.516, 0.813, 4.818], [9.323, 6.066, 8.72], [5.015, 3.469, 5.148], [9.741, 8.118, 1.24], [8.766, 11.528, 1.667], [6.428, 6.836, 1.14], [2.222, 11.369, 7.837], [5.726, 1.116, 0.009], [3.587, 10.788, 2.774], [7.408, 3.496, 2.427], [1.332, 9.451, 5.306], [3.868, 9.522, 10.759], [4.38, 2.574, 8.568], [7.793, 1.553, 8.581], [4.15, 3.018, 1.978], [9.353, 2.946, 11.049], [5.595, 5.998, 9.305], [1.409, 4.873, 8.747], [2.365, 1.746, 5.169], [6.557, 8.796, 4.351], [1.012, 4.069, 0.909], [3.095, 6.34, 0.257], [8.535, 4.006, 5.919], [0.048, 3.997, 4.45], [11.331, 1.671, 8.189], [10.03, 7.445, 4.129]]}}, "structure_relaxed_by_dft": {"cubic_cell_side_angstrom": 11.457, "positions_angstrom": {"Ba": [[0.362, 8.688, 9.457], [7.483, 9.332, 9.769]], "O": [[7.917, 7.448, 0.288], [5.047, 10.956, 10.494], [2.078, 2.275, 1.478], [4.321, 6.87, 1.304], [1.522, 1.572, 6.983], [7.062, 11.358, 0.58], [9.306, 9.825, 0.691], [5.425, 3.676, 3.225], [2.895, 9.865, 9.08], [11.372, 6.082, 8.718], [0.118, 7.968, 4.997], [8.515, 3.663, 1.01], [0.255, 3.983, 2.616], [3.834, 0.69, 8.134], [5.384, 7.696, 5.155], [11.251, 3.172, 0.022], [2.433, 6.086, 7.393], [4.905, 7.261, 7.831], [0.235, 3.638, 8.19], [4.207, 5.289, 5.402], [3.403, 4.215, 1.056], [9.783, 1.872, 9.343], [6.836, 5.373, 2.1], [3.85, 2.62, 6.317], [1.501, 4.899, 10.686], [10.276, 8.739, 2.855], [10.071, 2.927, 5.195], [5.237, 8.119, 10.436], [5.246, 4.357, 8.351], [10.916, 7.461, 0.085], [3.176, 0.967, 3.495], [9.259, 4.565, 9.965], [0.91, 0.368, 9.07], [4.606, 2.169, 10.214], [11.268, 10.664, 4.995], [9.406, 1.205, 0.498], [8.268, 7.904, 4.724], [8.196, 3.933, 3.906], [7.697, 10.41, 3.156], [2.432, 8.004, 11.012], [0.616, 1.796, 4.344], [1.572, 5.858, 1.469], [6.658, 4.232, 5.871], [8.568, 2.97, 7.251], [3.267, 3.217, 3.924], [8.471, 0.846, 5.283], [1.516, 3.809, 5.548], [5.098, 10.204, 3.479], [2.587, 11.328, 5.737], [9.449, 7.878, 9.039], [7.348, 1.975, 10.322], [9.499, 6.436, 2.479], [8.01, 11.303, 8.282], [6.139, 1.94, 7.801], [7.466, 1.487, 2.726], [3.429, 9.931, 0.938], [6.433, 8.104, 2.458], [5.913, 5.556, 11.025], [10.463, 0.954, 6.864], [4.399, 0.823, 1.398], [9.943, 0.514, 3.033], [10.467, 5.485, 4.787], [5.761, 2.751, 1.075], [2.81, 8.25, 5.615], [3.517, 5.853, 9.826], [1.169, 9.723, 7.112], [9.049, 5.662, 6.892], [5.721, 1.691, 4.836], [7.342, 6.311, 8.892], [2.706, 3.441, 8.638], [2.133, 9.846, 3.481], [6.614, 10.261, 5.49]], "Ta": [[3.879, 6.897, 6.319], [6.942, 0.338, 4.405], [10.386, 0.822, 4.824], [9.323, 6.073, 8.747], [5.032, 3.593, 5.103], [9.594, 7.905, 1.166], [8.687, 11.353, 1.645], [6.262, 6.733, 1.072], [2.255, 11.253, 7.735], [5.757, 1.121, 11.368], [3.573, 10.741, 2.647], [7.256, 3.436, 2.376], [1.305, 9.412, 5.2], [3.888, 9.405, 10.62], [4.364, 2.549, 8.407], [7.841, 1.605, 8.472], [3.906, 2.667, 2.099], [9.475, 2.926, 11.022], [5.484, 5.971, 9.23], [1.574, 5.005, 8.734], [2.391, 1.835, 5.163], [6.558, 8.765, 4.233], [1.286, 3.948, 0.999], [2.918, 6.298, 0.201], [8.564, 4.154, 5.841], [0.064, 3.937, 4.463], [11.39, 1.779, 8.197], [9.947, 7.35, 4.081]]}}, "run_times": ["melt and quench on the learned potential PET-MAD-S 1.6 (with VASP's single points, to correct its pressure), 6 runs (100 to 102 atoms): 6,883 to 10,489 s each on 4 vCPUs (AMD EPYC).", "r²SCAN+rVV10 relaxation in VASP, 6 runs (100 to 102 atoms): 596 to 3,387 s each on 16 vCPUs (AMD EPYC, Intel Xeon).", "r²SCAN response to a field in VASP, 4 runs (100 to 102 atoms): 1,841 to 3,462 s each on 16 vCPUs (AMD EPYC, Intel Xeon).", "r²SCAN response to a field in VASP (again, by damped steps, as the Born charges had missed their sum rule), 2 runs (100 atoms): 2,105 to 2,565 s each on 16 vCPUs (Intel Xeon).", "r²SCAN+rVV10 force constants in VASP, 4 runs (100 to 102 atoms): 542 to 910 s each on 16 vCPUs (AMD EPYC, Intel Xeon).", "r²SCAN+rVV10 elastic constants in VASP, 6 runs (100 to 102 atoms): 1,040 to 1,909 s each on 16 vCPUs (AMD EPYC, Intel Xeon).", "HSE06 levels in VASP, 4 runs (100 to 102 atoms): 257 to 467 s each on 16 vCPUs (AMD EPYC, Intel Xeon).", "r²SCAN optical spectrum in VASP, 4 runs (100 to 102 atoms): 579 to 1,346 s each on 16 vCPUs (AMD EPYC, Intel Xeon)."]}